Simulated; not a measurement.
{"formula": "YNiZn2", "space_group": "Cmcm", "property": "relaxed structure and formation energy", "method": {"name": "r²SCAN", "program": "dft", "known_error": "On alloys and other crystals with few anions or none in our tests, it missed measured formation enthalpies by 0.05 eV per atom and volumes by 1.5% on average. Its competing phases and elements may have used any of our builds. Put on one zero, their energies agreed within 0.13 meV per atom in nine of ten, but about one magnetic run in fifty ended in another state."}, "notes": ["A learned potential took the relaxation's first steps, and DFT finished it. No distortion of lower symmetry was looked for, except any that an order of spins or orbitals brings, so the crystal may be unstable against one.", "The hull is built from a list of measured and predicted phases of these elements, in the same method. Most of those were relaxed by a learned potential and then loosely by DFT, which in a few left the potential's cell as it was.", "In our tests the cohesive energies of 22 transition metals missed by 0.4 eV per atom on average, and a compound carries its elements' errors in proportion.", "The states at the Fermi level are averaged over about 0.1 eV.", "A label such as Zn1 counts that element's sites, in the structure's order.", "The formation energy is relative to hcp Y (ferromagnetic in r²SCAN, unlike the real metal; the moments lower that metal by about 40 meV per Y atom), ferromagnetic fcc Ni and hcp Zn."], "structure": {"cell": {"a": 3.768, "b": 18.362, "c": 4.03}, "sites": [["Y", "4c", 0, 0.1127, 0.25], ["Ni", "4c", 0, 0.3319, 0.25], ["Zn", "4c", 0, 0.4625, 0.25], ["Zn", "4c", 0, 0.7483, 0.25]], "relaxed_in": "r²SCAN", "before_relaxation": {"source": "a calculated one from the Alexandria database", "space_group": "Cmcm", "cell": {"a": 3.742, "b": 18.714, "c": 4.094}, "sites": [["Y", "4c", 0, 0.1123, 0.25], ["Ni", "4c", 0, 0.3336, 0.25], ["Zn", "4c", 0, 0.4633, 0.25], ["Zn", "4c", 0, 0.7476, 0.25]]}}, "values": {"formation_energy_eV_per_atom": -0.39, "energy_above_hull_meV_per_atom": 36, "cohesive_energy_eV_per_atom": 3.32, "band_gap_eV": 0.0, "states_at_fermi_level_per_eV_per_atom": 0.58, "unenhanced_sommerfeld_coefficient_mJ_per_K2_per_mol_of_atoms": 1.36, "density_g_per_cm3": 6.63, "volume_Å3_per_atom": 17.43, "magnetic_order": "none", "dimensions_of_bonding": 3, "is_polar": false, "nearest_neighbours_Å": {"Ni–Zn": 2.4, "Y–Ni": 2.94}, "neighbours": {"Y": "4 Ni at 2.94 Å and 10 Zn at 3.09 to 3.34 Å", "Ni": "5 Zn (1 at 2.40, 2 at 2.43 and 2 at 2.50 Å) and 4 Y at 2.94 Å", "Zn1": "1 Ni at 2.40 Å, 2 Zn at 2.44 Å and 6 Y (4 at 3.09 and 2 at 3.34 Å)", "Zn2": "4 Ni (2 at 2.43 and 2 at 2.50 Å), 4 Zn at 2.76 Å and 4 Y (2 at 3.12 and 2 at 3.25 Å) [distorted cuboctahedron]"}, "shortest_distances_of_other_pairs_Å": {"Y–Y": 3.77, "Ni–Ni": 3.77}, "lowest_mixture_of_other_formulas": [{"formula": "YNi2Zn3", "space_group": "P6/mmm", "share_of_atoms": 0.429, "formation_energy_eV_per_atom": -0.407, "structure_is_by_analogy": true}, {"formula": "YZn2", "space_group": "Imma", "share_of_atoms": 0.375, "formation_energy_eV_per_atom": -0.453, "structure_is_by_analogy": true}, {"formula": "Y3Ni6Zn2", "space_group": "Im-3m", "share_of_atoms": 0.196, "formation_energy_eV_per_atom": -0.42, "structure_is_from": "Alexandria"}], "energy_above_that_mixture_meV_per_atom": 36}, "notes_on_the_results": {"notes": ["Another structure of this formula, one from OQMD in space group Cmcm too but with its atoms arranged differently, lies 32 meV per atom below the crystal. That structure has a formation energy of −0.423 eV per atom and 16.7 Å³ per atom, and is listed with 8 atoms in its primitive cell. On its own mesh of k-points, that structure's gap is zero in r²SCAN.", "No lower state came from starting with parallel or opposed spins."]}, "run_times": {"relaxation_and_ground_state": ["The learned potential PET-OMat, first guess at the structure, which DFT may not use (8 atoms): 10 s on 4 vCPUs (AMD EPYC).", "r²SCAN single point, 8 runs (8 atoms): from 13 s (270 k-points, light settings) to 55 s (270 k-points, spin-polarised, light settings) on 4 vCPUs (Intel Xeon), summing to 3.5 min.", "r²SCAN single point, 4 runs (16 atoms, 120 k-points, spin-polarised, light settings): 10 to 17 s each on 16 vCPUs (AMD EPYC), summing to 53 s.", "r²SCAN relaxation, 2 runs (8 atoms): 9 s (320 k-points, 5 steps) and 11 s (640 k-points, 4 steps) on 16 vCPUs (AMD EPYC).", "r²SCAN single point with band energies (8 atoms, 384 k-points, bands at 270 k-points): 8 s on 16 vCPUs (AMD EPYC).", "Together these used 36 vCPU-minutes."]}}